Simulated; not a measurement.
{"formula": "C22H12N4", "space_group": "P-1", "property": "point defect", "of": {"defect": "S on N's site", "site": ["N", "2i", 0.3911, 0.5035, 0.8181]}, "method": {"name": "HSE06 supercell at one k-point, with the atoms held where r²SCAN+rVV10 left them after a search in PBEsol, and corrected for its size", "program": "VASP 6.6.1, with our DFT code for the band gap and the permittivities, and pydefect 0.10.1 for the correction"}, "notes": ["Charges from +1 to −1 were calculated, in a supercell of 114 atoms whose images lie 10.7 Å apart. There, at one mean-value k-point, away from Γ, VASP relaxed eleven defect structures with PBEsol, and then, with r²SCAN+rVV10, the best at each charge that the defect held. A relaxation stops, often at its first step in the second functional, once it is predicted to gain under 4 meV more in the first or 8 meV in the second, and that gain is counted. One that runs out of steps may have up to 50 meV left. The size correction (after Kumagai and Oba) uses a static permittivity of 3.1 to 6.1 by axis. Of two sites it is on the one that is lowest at a charge of +1, by 0.01 eV in PBEsol. Its other charges were started only there, and on another site its levels may differ."], "caution": "Some of these results are doubtful; see the notes after them.", "structure": {"cell": {"a": 7.247, "b": 7.76, "c": 8.064, "alpha": 84.72, "beta": 79.99, "gamma": 61.5}, "sites": [["C", "2i", 0.0041, 0.446, 0.4311], ["C", "2i", 0.0379, 0.715, 0.5348], ["C", "2i", 0.0518, 0.5041, 0.2647], ["C", "2i", 0.085, 0.7674, 0.372], ["C", "2i", 0.0907, 0.6618, 0.2362], ["C", "2i", 0.3049, 0.9452, 0.9512], ["C", "2i", 0.386, 0.8386, 0.7994], ["C", "2i", 0.3908, 0.6535, 0.8077], ["C", "2i", 0.4392, 0.1051, 0.6504], ["C", "2i", 0.4461, 0.9171, 0.6507], ["C", "2i", 0.4893, 0.1855, 0.505], ["H", "2i", 0.0312, 0.7954, 0.6406], ["H", "2i", 0.0577, 0.4215, 0.1607], ["H", "2i", 0.1208, 0.8886, 0.3461], ["H", "2i", 0.1281, 0.7045, 0.1084], ["H", "2i", 0.3935, 0.1835, 0.7671], ["H", "2i", 0.4832, 0.3277, 0.5062], ["N", "2i", 0.2327, 0.0353, 0.0741], ["N", "2i", 0.3911, 0.5035, 0.8181]], "relaxed_in": "r²SCAN+rVV10", "starting_structure": "a measured one from the Crystallography Open Database"}, "values": {"host_band_gap_eV": 1.09, "stable_charges": [0], "further_charges_may_be_stable": true, "transition_levels": []}, "ground_state": {"method": "r²SCAN+rVV10", "program": "our DFT code", "energy_above_hull_meV_per_atom": 319, "magnetic_order": "none"}, "notes_on_the_results": {"notes": ["VASP then ran HSE06 on two of the defect's structures and on the perfect cell, with the atoms held. Those are the states that were stable in r²SCAN or might become so, and the hybrid hasn't tested any other charge. The valence-band top is the perfect cell's highest level, moved by r²SCAN's step from its k-point to the true top, and the gap of 1.1 eV is HSE06's by our DFT code.", "The defect is neutral at every Fermi level, with no level found in the gap. No positive state was found to be stable in the gap (though the crossing (+1/0) lies only 0.14 eV inside the valence band). No negative state was found to be stable in the gap.", "Counting from the valence-band top, the study from r²SCAN+rVV10's energies, in the same gap, has no level in the gap.", "At a charge of 0, with one unpaired electron and 55% of the atoms' spin on two C and two N, it has 1 C at 1.52 Å, where N had 1 C at 1.16 Å.", "At a charge of −1 the extra electrons spread widely from each of the search's usual starting structures that settled in PBEsol, whose conduction band lies too low. A DX centre isn't ruled out.", "In our runs such a defect very seldom keeps an odd electron at every Fermi level, so another stable charge and its level may well have been missed. Only the nearest neighbours are listed, so longer bonds may be left out.", "The remaining notes are on the crystal's structure and ground state.", "In our tests on crystals of molecules, so narrow a gap in r²SCAN+rVV10 was typically 25 to 40% narrower than HSE06's, which may itself be too narrow."], "on_the_method": {"known_error": "Twenty donors' levels were 0.13 eV from measured ones on average, but the eight deeper than 0.1 eV were 0.3 off and the worst 1.2."}}, "run_times": {"this_property": ["Our DFT code, r²SCAN single point, 2 runs (38 atoms): 5 s (36 k-points) and 9 s (120 k-points) on 16 vCPUs (AMD EPYC).", "Our DFT code, r²SCAN single point with band energies, 3 runs (38 atoms): from 12 s (48 k-points, bands at 4 k-points) to 20 s (64 k-points, bands at 204 k-points) on 16 vCPUs, summing to 45 s.", "Our DFT code, HSE06 single point with band energies (38 atoms, 48 k-points, bands at 2 k-points): 3.0 min on 32 vCPUs (Intel Xeon).", "Our DFT code, r²SCAN DFPT Γ-point phonons, permittivity and Born charges with their ground state (38 atoms, 120 k-points, further k-points of its own for the field's response): 5.1 min on 16 vCPUs (Intel Xeon).", "pydefect, finite-size charge corrections, 11 runs: 2 to 3 s each on 4 vCPUs (AMD EPYC), summing to 24 s.", "Its runs, timed or not, include those on the perfect crystal, and the semilocal search for the defect's structures."]}}